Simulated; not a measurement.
{"formula": "Ag2F5", "space_group": "C2/m", "property": "electric field gradients and quadrupole couplings", "method": {"name": "r²SCAN", "program": "dft", "known_error": "In our tests on 74 crystals, none a known magnet or with a U, 83 quadrupole couplings lay typically 10% from the measured ones, but small ones can be far off, and in four salts with nearly degenerate d orbitals Fe's Mössbauer splittings were mostly 1.6 to 3 times too large."}, "notes": ["The gradients are for atoms at rest. Vzz is the tensor's principal value of largest size. A site's number counts its element's sites in the structure's order.", "The gradients are those of the magnetic state, whose order, uneven filling of the orbitals or slight distortion can give a site a gradient or an asymmetry that the structure's symmetry forbids. Where it makes a site's atoms differ, the largest is given.", "The remaining notes are on the crystal's structure and ground state.", "r²SCAN can choose the wrong magnetic order, or give one to a crystal that really has none."], "caution": "Some of these results are doubtful; see the notes after them.", "values": {"sites": {"Ag1": {"Vzz_1e21_V_per_m2": -14.7, "asymmetry": 0.08, "Vzz_axis": "along c"}, "Ag2": {"Vzz_1e21_V_per_m2": -23.3, "asymmetry": 0.08, "Vzz_axis": "at 90° to its shortest bond (to F)"}, "Ag3": {"Vzz_1e21_V_per_m2": 13.3, "asymmetry": 0.99}, "F1": {"Vzz_1e21_V_per_m2": 18.1, "asymmetry": 0.53}, "F2": {"Vzz_1e21_V_per_m2": 23.8, "asymmetry": 0.07}, "F3": {"Vzz_1e21_V_per_m2": 23.4, "asymmetry": 0.14}, "F4": {"Vzz_1e21_V_per_m2": 20.9, "asymmetry": 0.31}}}, "structure": {"cell": {"a": 7.89, "b": 12.717, "c": 4.899, "beta": 125.93}, "sites": [["Ag", "2a", 0, 0, 0], ["Ag", "2b", 0, 0.5, 0], ["Ag", "4f", 0.25, 0.25, 0.5], ["F", "4g", 0, 0.1532, 0], ["F", "4h", 0, 0.2863, 0.5], ["F", "4i", 0.2985, 0, 0.2865], ["F", "8j", 0.2166, 0.39, 0.2305]], "relaxed_in": "r²SCAN", "starting_structure": "a calculated one from the Alexandria database"}, "ground_state": {"method": "r²SCAN", "program": "dft", "energy_above_hull_meV_per_atom": 0, "magnetic_order": "antiferromagnetic"}, "notes_on_the_results": {"notes": ["By Löwdin's projections, Ag1's d orbitals hold 9.06 electrons, and dxy + dx²−y² − (dxz + dyz)/2 − dz² is −0.80, with z along the axis of Vzz; Ag2's d orbitals hold 9.10 electrons, and dxy + dx²−y² − (dxz + dyz)/2 − dz² is −0.77, with z along the axis of Vzz; Ag3's d orbitals hold 9.29 electrons, and dxy + dx²−y² − (dxz + dyz)/2 − dz² is +0.43, with z along the axis of Vzz. These counts move charge from anions to cations, so they compare only between sites with like neighbours, and to about 0.03 electron. A positive imbalance makes Vzz more positive, but uneven p orbitals, which aren't counted, often outweigh it.", "Where the asymmetry is near 1, Vzz's sign and axis say little.", "The remaining notes are on the crystal's structure and ground state.", "The crystal's relaxation began in space group P-1 with 14 atoms in the primitive cell, and ended within 0.03 Å of the higher symmetry of space group C2/m.", "Without a U, the gap in r²SCAN of a compound with moments on an open d shell can be several times too narrow."]}, "run_times": {"this_property": ["r²SCAN single point with electric field gradients (28 atoms, 105 k-points, spin-polarised): 54 s on 16 vCPUs (AMD EPYC).", "r²SCAN single point (28 atoms, 105 k-points, spin-polarised): 70 s on 16 vCPUs (AMD EPYC).", "Together these used 33 vCPU-minutes."]}}